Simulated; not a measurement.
{"formula": "La4AlSi", "space_group": "R3m", "property": "electric field gradients and quadrupole couplings", "method": {"name": "r²SCAN", "program": "dft", "known_error": "In our tests on 74 crystals, none a known magnet or with a U, 83 quadrupole couplings lay typically 10% from the measured ones, but small ones can be far off, and in four salts with nearly degenerate d orbitals Fe's Mössbauer splittings were mostly 1.6 to 3 times too large."}, "notes": ["The gradients are for atoms at rest. Vzz is the tensor's principal value of largest size. A coupling is the size of eQVzz/h, for the isotope's tabulated quadrupole moment Q (Stone, IAEA, INDC(NDS)-0833, 2021). A site's number counts its element's sites in the structure's order.", "The gradients are those of the magnetic state, whose order, uneven filling of the orbitals or slight distortion can give a site a gradient or an asymmetry that the structure's symmetry forbids. Where it makes a site's atoms differ, the largest is given. An NQR line leaves out the hyperfine field of that order, which would split it."], "caution": "Some of these results are doubtful; see the notes after them.", "structure": {"cell": {"a": 10.365, "c": 24.086}, "sites": [["La", "3a", 0, 0, 0], ["La", "9b", 0.1231, 0.8769, 0.6502], ["La", "9b", 0.1362, 0.8638, 0.4088], ["La", "9b", 0.1883, 0.8117, 0.8028], ["La", "9b", 0.1989, 0.8011, 0.9492], ["La", "9b", 0.2046, 0.7954, 0.1934], ["Al", "3a", 0, 0, 0.7724], ["Al", "9b", 0.2372, 0.7628, 0.5404], ["Si", "3a", 0, 0, 0.207], ["Si", "9b", 0.1454, 0.8546, 0.0685]], "relaxed_in": "r²SCAN", "starting_structure": "a calculated one from the Alexandria database"}, "values": {"sites": {"La1": {"Vzz_1e21_V_per_m2": -4.61, "asymmetry": 0.0, "isotope": "139La", "quadrupole_coupling_size_MHz": 23.0, "highest_NQR_line_MHz": 4.92}, "La2": {"Vzz_1e21_V_per_m2": -6.8, "asymmetry": 0.43, "isotope": "139La", "quadrupole_coupling_size_MHz": 33.9, "highest_NQR_line_MHz": 7.12}, "La3": {"Vzz_1e21_V_per_m2": 12.7, "asymmetry": 0.89, "isotope": "139La", "quadrupole_coupling_size_MHz": 63.1, "highest_NQR_line_MHz": 12.4}, "La4": {"Vzz_1e21_V_per_m2": -12.7, "asymmetry": 0.34, "isotope": "139La", "quadrupole_coupling_size_MHz": 63.5, "highest_NQR_line_MHz": 13.4}, "La5": {"Vzz_1e21_V_per_m2": -8.07, "asymmetry": 0.75, "isotope": "139La", "quadrupole_coupling_size_MHz": 40.2, "highest_NQR_line_MHz": 8.1}, "La6": {"Vzz_1e21_V_per_m2": -1.92, "asymmetry": 0.73, "isotope": "139La", "quadrupole_coupling_size_MHz": 9.59, "highest_NQR_line_MHz": 1.94}, "Al1": {"Vzz_1e21_V_per_m2": 0.95, "asymmetry": 0.0, "Vzz_axis": "along c", "isotope": "27Al", "quadrupole_coupling_size_MHz": 3.35, "highest_NQR_line_MHz": 1.01}, "Al2": {"Vzz_1e21_V_per_m2": 1.01, "asymmetry": 0.14, "Vzz_axis": "at 32° to its shortest bond (to Al)", "isotope": "27Al", "quadrupole_coupling_size_MHz": 3.57, "highest_NQR_line_MHz": 1.07}, "Si1": {"Vzz_1e21_V_per_m2": -1.67, "asymmetry": 0.0}, "Si2": {"Vzz_1e21_V_per_m2": -1.83, "asymmetry": 0.83}}}, "ground_state": {"method": "r²SCAN", "program": "dft", "energy_above_hull_meV_per_atom": 83, "magnetic_order": "antiferromagnetic"}, "notes_on_the_results": {"notes": ["By Löwdin's projections, Al1's p orbital along the axis of Vzz holds 0.71 electrons, and the two across it 0.80 each on average; Al2's p orbital along the axis of Vzz holds 0.70 electrons, and the two across it 0.79 each on average. These counts move charge from anions to cations, so they compare only between sites with like neighbours, and to about 0.03 electron. In our tests an imbalance of under 0.2 electron followed the gradient poorly.", "At La1, La2, La3, La4, La5, La6, Si1 and Si2, a coarser mesh of k-points may change the gradient by up to a quarter, or by 0.04 × 10²¹ V/m² where it is small.", "Where the asymmetry is near 1, Vzz's sign and axis say little.", "The remaining notes are on the crystal's structure and ground state.", "The crystal's relaxation began in space group F-43m with 24 atoms in the primitive cell, and didn't keep that symmetry.", "DFT often gives a metal weak moments that the real one lacks, so this one's may not be real."]}, "run_times": {"this_property": ["r²SCAN single point with electric field gradients, 2 runs (48 atoms, spin-polarised): 4.9 min (32 k-points) and 15 min (108 k-points) on 16 vCPUs.", "r²SCAN single point (48 atoms, 64 k-points, spin-polarised): 15 min on 16 vCPUs (Intel Xeon).", "Together these used 9.3 vCPU-hours."]}}